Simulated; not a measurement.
{"formula": "CaPtGaSn", "space_group": "Amm2", "property": "relaxed structure and formation energy", "method": {"name": "r²SCAN", "program": "our DFT code", "known_error": "On alloys and other crystals with few anions or none in our tests, it missed measured formation enthalpies by 0.05 eV per atom and volumes by 1.5% on average. Its competing phases and elements may have used any of our builds. Put on one zero, their energies agreed within 0.13 meV per atom in nine of ten, but about one magnetic run in fifty ended in another state."}, "notes": ["A learned potential took the relaxation's first steps, and DFT finished it. No distortion of lower symmetry was looked for, except any that an order of spins or orbitals brings, so the crystal may be unstable against one.", "The values with spin–orbit coupling rest on a further run, with no atom moved. All the others leave it out. In our tests on six compounds, our DFT code and VASP differed by 0.01 eV per atom on average in the coupling's effect on the formation energy.", "The hull is built from a list of measured and predicted phases of these elements, in the same method. Most of those were relaxed by a learned potential and then loosely by DFT, which in a few left the potential's cell as it was.", "In our tests the cohesive energies of 22 transition metals missed by 0.4 eV per atom on average, and a compound carries its elements' errors in proportion.", "The states at the Fermi level are averaged over about 0.1 eV.", "A label such as Ca1 counts that element's sites, in the structure's order.", "The formation energy is relative to fcc Ca, fcc Pt, α-Ga and grey Sn.", "r²SCAN puts grey tin, the reference for Sn, about 0.1 eV per atom too far below white tin, the metal (against the real difference in Mehl et al., arXiv:2010.07168). So a metal's formation energy can be about 0.1 eV too high for each Sn atom, as our fit to measured intermetallics also finds, with a wide scatter. That changes its energy above the hull only where elemental Sn is a competing phase."], "structure": {"cell": {"a": 7.203, "b": 4.349, "c": 10.646}, "sites": [["Ca", "2a", 0, 0, 0], ["Ca", "2b", 0.5, 0, 0.1434], ["Pt", "2a", 0, 0, 0.2716], ["Pt", "2b", 0.5, 0, 0.8513], ["Ga", "4c", 0.1926, 0, 0.716], ["Sn", "4c", 0.2948, 0, 0.4321]], "relaxed_in": "r²SCAN", "before_relaxation": {"source": "a calculated one from the Open Quantum Materials Database", "space_group": "Amm2", "cell": {"a": 7.298, "b": 4.375, "c": 10.701}, "sites": [["Ca", "2a", 0, 0, 0], ["Ca", "2b", 0.5, 0, 0.1419], ["Pt", "2a", 0, 0, 0.2713], ["Pt", "2b", 0.5, 0, 0.8503], ["Ga", "4c", 0.1937, 0, 0.7157], ["Sn", "4c", 0.2942, 0, 0.4319]]}}, "values": {"formation_energy_eV_per_atom": -0.815, "energy_above_hull_meV_per_atom": 15, "cohesive_energy_eV_per_atom": 4.28, "band_gap_eV": 0.0, "states_at_fermi_level_per_eV_per_atom": 0.29, "unenhanced_sommerfeld_coefficient_mJ_per_K2_per_mol_of_atoms": 0.68, "density_g_per_cm3": 8.44, "volume_Å3_per_atom": 20.84, "magnetic_order": "none", "formation_energy_with_spin_orbit_eV_per_atom": -0.802, "band_gap_with_spin_orbit_eV": 0.0, "states_at_fermi_level_with_spin_orbit_per_eV_per_atom": 0.29, "dimensions_of_bonding": 3, "is_polar": true, "nearest_neighbours_Å": {"Pt–Ga": 2.64, "Pt–Sn": 2.73, "Ca–Pt": 2.89}, "neighbours": {"Ca1": "3 Pt (1 at 2.89 and 2 at 3.26 Å), 4 Sn at 3.12 Å, 6 Ga (2 at 3.33 and 4 at 3.46 Å) and 2 Ca at 3.91 Å", "Ca2": "3 Pt (2 at 3.10 and 1 at 3.11 Å), 4 Ga at 3.20 Å, 6 Sn (2 at 3.41 and 4 at 3.46 Å) and 2 Ca at 3.91 Å [2 more Pt at 3.85 Å]", "Pt1": "4 Ga at 2.65 Å, 2 Sn at 2.73 Å and 3 Ca (1 at 2.89 and 2 at 3.26 Å)", "Pt2": "2 Ga at 2.64 Å, 4 Sn at 2.77 Å and 3 Ca (2 at 3.10 and 1 at 3.11 Å)", "Ga": "3 Pt (1 at 2.64 and 2 at 2.65 Å), 1 Ga at 2.78 Å, 3 Sn (1 at 3.11 and 2 at 3.25 Å) and 5 Ca (2 at 3.20, 1 at 3.33 and 2 at 3.46 Å)", "Sn": "3 Pt (1 at 2.73 and 2 at 2.77 Å), 1 Sn at 2.96 Å, 3 Ga (1 at 3.11 and 2 at 3.25 Å) and 5 Ca (2 at 3.12, 1 at 3.41 and 2 at 3.46 Å)"}, "lowest_mixture_of_other_formulas": [{"formula": "Ca2Pt3Ga5", "space_group": "Ibam", "share_of_atoms": 0.5, "formation_energy_eV_per_atom": -0.875, "structure_is_by_analogy": true}, {"formula": "CaSn2", "space_group": "R-3m", "share_of_atoms": 0.188, "formation_energy_eV_per_atom": -0.548, "structure_is_by_analogy": true}, {"formula": "CaPtSn", "space_group": "Pnma", "share_of_atoms": 0.188, "formation_energy_eV_per_atom": -1.0, "structure_is_from": "the Materials Project"}, {"formula": "Ca2Pt3Sn5", "space_group": "Pnma", "share_of_atoms": 0.125, "formation_energy_eV_per_atom": -0.773, "structure_is_from": "the Materials Project"}], "energy_above_that_mixture_meV_per_atom": 10}, "notes_on_the_results": {"notes": ["The crystal lies 15 meV per atom above another structure of this formula, one from OQMD in space group Cmc2_1. That structure has a formation energy of −0.829 eV per atom and 20.8 Å³ per atom, and is listed with 8 atoms in its primitive cell. On its own mesh of k-points, that structure's gap is zero in r²SCAN.", "No moments survive from a start with parallel spins."]}, "run_times": {"relaxation_and_ground_state": ["The learned potential PET-MAD, first guess at the structure, which DFT may not use (8 atoms): 16 s on 4 vCPUs (Intel Xeon).", "Our DFT code, r²SCAN single point, 4 runs (8 atoms): from 18 s (240 k-points, light settings) to 46 s (540 k-points) on 4 vCPUs (Intel Xeon), summing to 1.9 min.", "Our DFT code, r²SCAN relaxation, 2 runs (8 atoms): 12 s (240 k-points, 6 steps) and 27 s (540 k-points, 5 steps) on 16 vCPUs (Intel Xeon).", "Our DFT code, r²SCAN single point with band energies (8 atoms, 300 k-points, bands at 244 k-points): 22 s on 16 vCPUs (Intel Xeon).", "Our DFT code, r²SCAN single point with density of states (8 atoms, 108 k-points, 864-point k-mesh for the density of states): 46 s on 4 vCPUs (Intel Xeon).", "Our DFT code, r²SCAN+SOC single point with density of states (8 atoms, 108 k-points, 864-point k-mesh for the density of states): 46 s on 16 vCPUs (Intel Xeon).", "Together these used 40 vCPU-minutes."]}}